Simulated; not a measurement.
{"formula": "NaSnP", "space_group": "P6_3mc", "property": "effective masses", "method": {"name": "r²SCAN+rVV10 without spin–orbit coupling or phonons, as the bare bands' conductivity masses, averaged over each edge's carriers at 300 K", "program": "The DFT code and BoltzTraP2 26.3.1", "known_error": "In our tests against HSE06 with spin–orbit coupling, r²SCAN's mean masses were 8% off for the electrons of 12 semiconductors and 13% off for the holes of nine, which were mostly too light."}, "notes": ["A carrier's mass is the harmonic mean over directions.", "The distance to the next band is the least at one k-point, among the states within 0.1 eV of the edge.", "Spin–orbit coupling on its heavy atoms can change the masses markedly.", "Coordinates of k are in the reciprocal axes of the conventional cell."], "caution": "The crystal's structure or ground state is in some doubt; see the notes after the results.", "values": {"electron_mass_mₑ": 0.31, "electron_masses_by_direction_mₑ": {"in the ab plane": 0.26, "along c": 0.49}, "electron_density_of_states_mass_mₑ": 1.1, "effective_density_of_conduction_states_at_300_K_per_cm3": 2.8e+19, "conduction_bottom_at": "near k = (0.4, 0, 0)", "distance_to_the_next_conduction_band_eV": 0.83, "hole_mass_mₑ": 0.48, "hole_masses_by_direction_mₑ": {"in the ab plane": 3.8, "along c": 0.17}, "hole_density_of_states_mass_mₑ": 2.8, "effective_density_of_valence_states_at_300_K_per_cm3": 1.2e+20, "valence_top_at": "near k = (0.06, 0.05, 0)", "distance_to_the_next_valence_band_eV": 0.59}, "structure": {"cell": {"a": 3.887, "c": 11.529}, "sites": [["Na", "2b", "1/3", "2/3", 0], ["Sn", "2a", 0, 0, 0.2215], ["P", "2b", "1/3", "2/3", 0.3353]], "relaxed_in": "r²SCAN+rVV10", "starting_structure": "a calculated one from the Materials Project"}, "ground_state": {"method": "r²SCAN+rVV10", "program": "dft", "energy_above_hull_meV_per_atom": 0, "magnetic_order": "none"}, "notes_on_the_results": {"notes": ["The remaining notes are on the crystal's structure and ground state.", "At its size, the gap in r²SCAN+rVV10 is typically 20 to 40% too narrow, by our tests, and can be under half the real one."]}, "run_times": {"this_property": ["r²SCAN+rVV10 single point with band energies, 2 runs (6 atoms, 192 k-points): 7 s (bands at 2 k-points) and 14 s (bands at 48 k-points) on 4 vCPUs (AMD EPYC).", "r²SCAN+rVV10 single point with band energies, 5 runs (6 atoms, 192 k-points): from 7 s (bands at 236 k-points) to 13 s (bands at 320 k-points) on 16 vCPUs (AMD EPYC), summing to 46 s.", "BoltzTraP2, band interpolation and Boltzmann transport (6 atoms, 2 bands, 656 irreducible k-points): 42 s on 4 vCPUs (Intel Xeon).", "Together these used 16 vCPU-minutes."]}}